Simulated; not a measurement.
{"property": "migration barrier, by several methods", "host": "Y3Al5O12", "host_structure": "garnet", "defect": "interstitial Na", "charge": 1, "unpaired_electrons": 0, "definition": "The highest point of the lowest path that was found on which the guest can travel without end in at least one direction, counted from the defect's lowest form (a form is a relaxed local minimum), at a fixed charge and spin. As for diffusion in equilibrium, the path needn't pass through that form, though a guest that starts there has to get out of it first. The guest may take a host atom's site while that atom stays beside it (within 3.3 Å for the lowest form, unless the path has a lower one, and about 4.7 Å on the way, or 0.3 Å more in the larger cell). It leaves out the energy to form the defect, and any trapping at others. That path is r²SCAN's, for travel along [1 -1 1]. Only this charge was tried. It needn't be the stable one at a given Fermi level.", "in_every_method": "The structures are r²SCAN's, in fixed supercells on the host's r²SCAN lattice, and the other methods' values are at those. A method shares the doubts of those that it builds on. There is no zero-point, thermal or spin–orbit term, and the two functionals have no added dispersion term. The values are for supercells with no spin polarisation, and a state with opposite moments on two parts of the defect can be lower. A charged cell has a uniform background, and no correction, which would nearly cancel in a barrier.", "check_against_measurements": "The only measured barriers of interstitials in oxides were of H, Li and He in TiO₂, SnO₂ and In₂O₃. The methods agreed far better with each other than with those. The search can miss a lower form or path, which no later method would mend, and a measured barrier can include trapping or be along a harder direction.", "methods": [{"method": "r²SCAN", "program": "dft", "how": "Plane-wave PAW DFT, on the host's r²SCAN lattice, with the supercell fixed and all atoms free. Forms were relaxed from many starts and joined by climbing-image elastic bands, in r²SCAN at 420 eV, in 80 sites with one mean-value k-point. The search then went on from its low forms and hops in 320 sites with the Γ point. In all it took 99 relaxations and 48 bands in r²SCAN. r²SCAN's barrier is from single points on the deciding structures, at 520 eV with one mean-value k-point. Those runs were made earlier, and aren't among the times below.", "known_error": "It missed 5 measured barriers in oxides by 0.42 eV on average (at worst 1.16 too low).", "barrier_eV": 0.43}, {"method": "HSE06", "program": "dft", "how": "r²SCAN's value, plus the change from r²SCAN to HSE06 in self-consistent single points, in 80 sites at 520 eV with one mean-value k-point.", "known_error": "It missed 5 measured barriers in oxides by 0.44 eV on average (at worst 1.17 too low).", "barrier_eV": 0.45}, {"method": "RPA+ on r²SCAN's orbitals", "program": "dft", "how": "r²SCAN's value, plus the change from r²SCAN to exact exchange with random-phase correlation and a local short-range correction, evaluated once on r²SCAN's orbitals. That is for the whole cell of 80 sites at 500 eV, without the cores' correlation, at the one k-point (½, ½, 0).", "known_error": "It missed 5 measured barriers in oxides by 0.47 eV on average (at worst 1.16 too low). Another k-point moved its change by up to 0.24 eV in a test with a small gap, and by 0.03 or less in four others.", "barrier_eV": 0.42, "each_run_with_its_scf": ["9.8 minutes on 32 vCPUs, with 16 GiB", "9.3 minutes on 32 vCPUs, with 16 GiB"]}, {"method": "RPA+ on HSE06's orbitals", "program": "dft", "how": "HSE06's value, plus the change from HSE06 to exact exchange with random-phase correlation and a local short-range correction, evaluated once on HSE06's orbitals. That is for the whole cell of 80 sites at 500 eV, without the cores' correlation, at the one k-point (½, ½, 0).", "known_error": "It missed 5 measured barriers in oxides by 0.47 eV on average (at worst 1.16 too low). Other k-points moved its change by up to 0.05 eV in five hops in Si and Ge.", "barrier_eV": 0.42, "each_run_with_its_scf": ["9.3 minutes on 32 vCPUs, with 25 GiB", "14.3 minutes on 32 vCPUs, with 25 GiB"]}, {"method": "CCSD(T) embedded in RPA+", "program": "dft", "how": "The value in RPA+ on HSE06's orbitals, plus the change when coupled cluster with singles, doubles and perturbative triples replaces it for 72 electrons on and around 1 Na, 1 Al and 8 O, in the same cell and at the same k-point. It keeps about 8 to 11 virtual natural orbitals for each occupied one, with an MP2 correction for more. The rest of the crystal stays in RPA+.", "known_error": "It missed 5 measured barriers in oxides by 0.46 eV on average (at worst 1.13 too low). A larger region or more virtual orbitals moved it by up to 0.03 eV in five simple closed-shell hops.", "barrier_eV": 0.42, "each_run_with_its_scf_and_rpa": ["112.8 minutes on 32 vCPUs, with 38 GiB", "53.2 minutes on 32 vCPUs, with 38 GiB"]}], "warnings_in_those_runs": {"correlation_precision": "With these settings, the correlated method runs partly below double precision."}, "structures": {"about": "r²SCAN's places in the smaller cell, in Å, of the atoms near the change, at the minimum and then at the saddle, where like atoms are paired by nearness. The saddle needn't lie beside the minimum, so the arrows needn't show a single hop, and an atom's periodic image may be nearer to the guest than the place that is shown. A star marks CCSD(T)'s region.", "unit_cell_ang": [[12.009, 0.0, 0.0], [0.0, 12.009, 0.0], [0.0, 0.0, 12.009]], "supercell_ang": [[-6.005, 6.005, 6.005], [6.005, -6.005, 6.005], [6.005, 6.005, -6.005]], "atoms": ["Na* 0.00 0.00 0.00 → 0.65 1.17 0.00", "Al* -2.12 1.33 -0.05 → -1.57 0.48 -0.52", "O* -2.48 1.30 -1.72 → -2.54 1.22 -1.73", "O* -2.03 -0.30 0.69 → -1.91 -0.71 0.70", "O* -0.61 1.90 0.69 → -1.13 1.75 0.63", "O* 0.17 -0.19 -1.97 → -0.16 -0.02 -1.54", "O* -2.96 2.92 0.42 → -3.07 3.30 0.38", "O* 1.44 2.33 -1.36 → 1.48 2.36 -1.48", "O* 2.38 0.18 -0.18 → 2.54 0.28 -0.12", "O* 0.61 -2.01 0.51 → 0.62 -1.99 0.45", "O 1.20 0.22 2.23 → 1.20 0.32 2.18", "Al 1.93 -0.94 1.11 → 1.88 -0.91 1.06", "Y 1.87 2.12 1.05 → 2.33 2.18 1.43", "Al 1.85 0.55 -2.09 → 1.96 0.63 -2.09", "Al -4.37 2.07 1.13 → -4.20 2.11 1.03", "O -4.78 0.96 -0.18 → -4.80 0.96 -0.18", "Al -1.10 3.65 1.09 → -1.26 3.56 1.01", "O -3.68 1.00 2.32 → -3.62 0.98 2.26", "O -3.83 -1.16 -1.39 → -3.82 -1.17 -1.35", "Y -1.21 0.61 2.63 → -1.26 0.60 2.53", "Al -1.17 -2.50 1.07 → -1.19 -2.43 1.06", "Y -1.18 0.57 -3.42 → -1.20 0.60 -3.48", "Al -4.24 0.60 -2.04 → -4.25 0.59 -2.03", "O 0.64 3.98 1.66 → 0.66 3.78 1.58", "Y -2.70 3.64 -2.09 → -2.71 3.58 -1.99", "Y 0.32 -2.38 -2.04 → 0.31 -2.38 -1.94", "Al 0.31 3.56 -1.95 → 0.31 3.59 -2.00", "O -0.86 4.18 -0.76 → -0.82 4.16 -0.77", "Y -4.22 -0.91 1.08 → -4.22 -0.93 1.07"]}, "run_times": ["r²SCAN single point, in the DFT code, 2 runs (81 atoms): 8 to 9 s each on 16 vCPUs (AMD EPYC).", "HSE06 single point, in the DFT code, 2 runs (81 atoms): 30 s each on 16 vCPUs (AMD EPYC).", "RPA+ single point on r²SCAN's orbitals, in the DFT code, 2 runs (81 atoms): 559 to 591 s each on 32 vCPUs (AMD EPYC).", "RPA+ single point on HSE06's orbitals, in the DFT code, 2 runs (81 atoms): 560 to 863 s each on 32 vCPUs (AMD EPYC).", "CCSD(T) within RPA+ single point on HSE06's orbitals, in the DFT code, 2 runs (81 atoms): 3,194 to 6,769 s each on 32 vCPUs (AMD EPYC)."]}